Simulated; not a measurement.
{"formula": "PdSO3", "space_group": "C2/m", "property": "relaxed structure and formation energy", "method": {"name": "r²SCAN+rVV10", "program": "dft", "known_error": "On layered crystals in our tests, it missed measured formation enthalpies by 0.08 eV per atom and volumes by 1.9% on average. Its competing phases and elements may have used any of our builds. Put on one zero, their energies agreed within 0.13 meV per atom in nine of ten, but about one magnetic run in fifty ended in another state."}, "notes": ["A learned potential took the relaxation's first steps, and DFT finished it. No distortion of lower symmetry was looked for, except any that an order of spins or orbitals brings, so the crystal may be unstable against one.", "The hull is built from a list of measured and predicted phases of these elements, in the same method. Most of those were relaxed by a learned potential and then loosely by DFT, which in a few left the potential's cell as it was.", "In our tests the cohesive energies of 22 transition metals missed by 0.4 eV per atom on average, and a compound carries its elements' errors in proportion.", "A label such as O1 counts that element's sites, in the structure's order."], "caution": "Some of these results are doubtful; see the notes after them.", "values": {"formation_energy_eV_per_atom": -0.906, "energy_above_hull_meV_per_atom": 129, "cohesive_energy_eV_per_atom": 4.12, "band_gap_eV": 0.75, "gap_is_direct": true, "least_direct_gap_eV": 0.75, "density_g_per_cm3": 4.46, "volume_Å3_per_atom": 13.89, "magnetic_order": "none", "dimensions_of_bonding": 2, "is_polar": false, "nearest_neighbours_Å": {"S–O": 1.51, "Pd–O": 2.03}, "neighbours": {"Pd": "4 O at 2.03 Å [PdO₄ square, angles 85 to 95°]", "S": "3 O (2 at 1.51 and 1 at 1.64 Å)", "O1": "1 S at 1.64 Å and 2 Pd at 2.03 Å", "O2": "1 S at 1.51 Å and 1 Pd at 2.03 Å (S–O–Pd 127°)"}, "shortest_distances_of_other_pairs_Å": {"Pd–Pd": 3.19}, "lowest_mixture_of_other_formulas": [{"formula": "PdSO4", "space_group": "P4_2/m", "share_of_atoms": 0.9, "formation_energy_eV_per_atom": -1.098, "structure_is_from": "OQMD"}, {"formula": "PdS", "space_group": "P4_2/m", "share_of_atoms": 0.1, "formation_energy_eV_per_atom": -0.469, "structure_is_from": "the Materials Project"}], "energy_above_that_mixture_meV_per_atom": 129}, "structure": {"cell": {"a": 6.387, "b": 6.996, "c": 6.944, "beta": 116.46}, "sites": [["Pd", "4e", 0.25, 0.25, 0], ["S", "4i", 0.1629, 0, 0.3388], ["O", "4i", 0.1059, 0, 0.854], ["O", "8j", 0.2628, 0.1779, 0.2877]], "relaxed_in": "r²SCAN+rVV10", "before_relaxation": {"source": "a calculated one from the Alexandria database", "space_group": "C2/m", "cell": {"a": 6.926, "b": 6.995, "c": 7.51, "beta": 115.93}, "sites": [["Pd", "4e", 0.25, 0.25, 0], ["S", "4i", 0.1474, 0, 0.3093], ["O", "4i", 0.1062, 0, 0.8623], ["O", "8j", 0.2385, 0.1801, 0.2617]]}}, "notes_on_the_results": {"notes": ["Through its 4 O, Pd shares corners with 2 Pd (Pd–O–Pd 119°) and 4 S. Through its 3 O, S shares corners with 4 Pd.", "The strongest bonds, judged by their lengths, form layers, and the shortest contact between those is O–O at 3.15 Å.", "The formation energy is relative to fcc Pd (ferromagnetic in r²SCAN+rVV10, unlike the real metal; the moments lower that metal by about 10 meV per Pd atom), orthorhombic S₈ and O₂ molecules.", "Another structure of this formula, one from Alexandria in space group P2_1/m, lies 76 meV per atom below the crystal. That structure has a formation energy of −0.982 eV per atom and 13.9 Å³ per atom, and is listed with 10 atoms in its primitive cell. On its own mesh of k-points, that structure's gap is 1.1 eV in r²SCAN+rVV10.", "No moments survive from a start with parallel spins.", "The band gap is direct, at Γ. The valence bands are as high at the zone-boundary point k = (0, 0, 0.5), to within 0.01 eV. Here k is in the reciprocal axes of the conventional cell.", "In our tests on compounds of Rh, Ir, Pd, Pt or Au with oxygen or a halogen, so narrow a gap in r²SCAN+rVV10 was typically 45 to 65% narrower than HSE06's, which may itself be too wide."]}, "run_times": {"relaxation_and_ground_state": ["The learned potential PET-MAD, first guess at the structure, which DFT may not use (10 atoms): 14 s on 4 vCPUs (AMD EPYC).", "r²SCAN+rVV10 single point (10 atoms, 75 k-points, spin-polarised): 12 s on 4 vCPUs (AMD EPYC).", "r²SCAN+rVV10 single point (10 atoms, 288 k-points): 6 s on 16 vCPUs (AMD EPYC).", "r²SCAN+rVV10 relaxation, 3 runs (10 atoms): from 5 s (144 k-points, 2 steps) to 12 s (144 k-points, 11 steps) on 16 vCPUs (AMD EPYC), summing to 25 s.", "r²SCAN+rVV10 single point with band energies (10 atoms, 175 k-points, bands at 257 k-points): 13 s on 16 vCPUs (AMD EPYC).", "r²SCAN+rVV10 single point with band energies (10 atoms, 175 k-points, bands at 13 k-points): 12 s on 4 vCPUs (AMD EPYC).", "Together these used 14 vCPU-minutes."]}}